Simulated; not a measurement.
{"film": "amorphous In₂O₃ (in cells of 150 atoms)", "defect": "an oxygen vacancy", "series": "Oxygen vacancies in amorphous In₂O₃ (in cells of 150 atoms), from site to site", "method": "Plane-wave PAW DFT in our DFT code, at the one k-point (¼, ¼, ¼) and at the film's own fixed lattice. r²SCAN found the structures, with the middle of a smooth cutoff at 330 eV in the searches and then at 540 eV. HSE06, DD-PBE0 and HISS are single points at those structures, at 510 eV. DD-PBE0 has 1/ε∞ = 0.238 of exact exchange, by the film's calculated ε∞, and HISS is a double range-separated hybrid. An even number of electrons was relaxed without spin, and then tested for a lower magnetic state in r²SCAN, but in the hybrids only at saddles with a narrow gap. \"HSE06, relaxed\" is no single point, but has each structure converged again in HSE06. At each charge DFT relaxed starting structures about the site, and for a full shell that stayed there a learned potential proposed more. The lowest form at the site was taken, which needn't be the lowest in the cell. Where hops were searched, it then settled, step by step, into any lower minimum that it reaches with its electrons kept, either over less than 0.2 eV or, if that minimum is no hop away, by a way no higher than its lowest hop. Values are for the settled form unless they say otherwise. A vacancy lies at that O site of the perfect film which is left over when all O are matched to those by the least movement, so it can move while trapped electrons stay on some of the same metals. An ionised one often settles at another site, and its main level then includes that move. Annealing, which wasn't done, would let an ionised one find lower sites and the glass close up further about it, and so raise its levels. Where no other start held two electrons, some moved metals or an O by 1 to 3 Å to make room for them, and how fast such a form arises is unknown. A formation energy has the Fermi level at the conduction edge, counts O from ½O₂ and H from ½H₂ at rest, and has Kumagai and Oba's correction for a charge's images. A level (q/q′) is the Fermi level at which those charges tie. Levels are counted from the same method's conduction edge in the perfect cell, with its atoms at rest, so a negative one is in the gap and a positive one in the band. That edge is at Γ, from a 2×2×2 mesh. Electrons that spread over more than a quarter of the atoms are the band's, and give no value. Atoms' shares and charges, lengths and harmonic wavenumbers are r²SCAN's. A free energy adds the ideal gas and three modes for each atom that comes or goes, and no other change in the film's vibrations or edges. To see whether the glass itself had relaxed, each full shell's form was undone, with any missing O put back in the best of up to 25 holes. A form one hop away wasn't, and may include such a gain. It's the end of one of the lowest few hops, and others may end lower. A metal counts as bonded to O and to H within 2.65 and 2.45 Å for In. A bond to O is broken or made if it passes that by 0.15 Å on both sides. Coordinates are in Å from the O, the vacant site, the H or the middle of two H.", "film's_making": "The film is modelled by 6 cubic and periodic cells of 150 atoms, with no surface and no hydrogen of their own. They're fully oxidised (In at +3), so no cation dopes them, and they have no carriers. A learned potential cooled each from a melt, at 30 K/ps from 1,900 to 700 K, at no pressure. 6 more of this film's cells were dropped for beginning to crystallise. r²SCAN relaxed the cells to zero pressure, though a cube keeps a shear stress, mostly of 1 to 2 GPa, and aged them: it put a vacancy (neutral, and +2) or a proton at each O, or a hydride beside each metal atom, relaxed, undid that and relaxed again, and kept forms that were over 0.04 eV lower with no O–O or metal–metal bond. A wider search can still find lower ones. A sputtered or ALD film isn't made so, and its structure may differ.", "known_errors": "A random sample of defects was repeated, across some tens of amorphous oxides of In or Sn with various other cations. At the same structures, 34 r²SCAN levels differed in VASP by 0.03 eV, and 70 formation energies by 0.05 (root mean squares; 2 and 4% of the gap). From each method's conduction edge, 136 levels lay on average 0.53 eV higher in r²SCAN than in the RPA with G₀W₀'s edge, and 0.38 higher in HSE06 (20 and 14% of G₀W₀'s gap). DD-PBE0's and HISS's differed from the RPA's by 2 and 4% of it (root mean squares), though their gaps are 19 and 23% wider. None of those was a one-electron level, or that of a hydroxyl's own search. The following tests are of the same methods in amorphous In–Ga–Zn oxides, and not in this film. At 34 sites r²SCAN's search was repeated with twice the effort and another seed. Of their 60 forms, 49 kept their energy within 0.05 eV. Seven came out lower, by up to 0.4 eV (about 30% of r²SCAN's gap), and four higher, by up to 0.75. Forms in five compositions were relaxed again in cells eight times as large, in r²SCAN at the lower cutoff and with no new search. Some bare vacancies then gave their electrons to the band, and fell by 0.4 to 1.5 eV (30% of r²SCAN's gap or more), so the small cell can hold forms that a film wouldn't. They were all three neutral ones whose filled level lay within 0.3 eV of the conduction edge, three of 13 from there to 0.7, and seven of nine at +1 within 0.6, but none of 13 deeper forms. With electrons kept at the defect, 39 levels moved by 0.05 eV (root mean square; 4% of that gap), and 81 formation energies by 0.06, but 20 others, in which more than five atoms move over 0.5 Å, by 0.18 (15%). Where the ionised vacancy barely stays at its site, how far it settles depends on the search. ", "lab_check": "Nothing that this method gives for defects in this film has been checked against measurements. Against six measured amorphous oxides with Sn or Mg, HSE06's gaps were on average 31% too narrow, and HISS's and DD-PBE0's 12 and 15% off (root mean squares). What follows is of the same method in oxides of In, Ga and Zn alone. We found no measured thermodynamic level or formation energy of this defect in an amorphous film, so those and their trends with composition are unchecked. In crystalline ZnO, each method makes the vacancy deep, with no stable +1 charge, as is observed. Its filled level's depth there was 32% (1.0 eV) less than its absorption peak's energy in HSE06, which misses our bar of 0.8 eV, and 9 to 11% less in DD-PBE0 and HISS. With no bar set, 53 neutral vacancies' filled levels in amorphous InGaZnO₄ were compared with the mean optical depths of states in two sorts of transistor, which were put down to vacancies only by comparison with DFT. On average HSE06's were 17 and 31% too shallow, DD-PBE0's 36 and 13% too deep, and HISS's within 15%. HSE06's gap of amorphous InGaZnO₄ is 21% under measured ones, and DD-PBE0's and HISS's are 8 to 9% over.", "cell": {"atoms": "In60 O90", "side_Å": 12.58, "film's_density_g/cm³": 7.01}, "site": "cell 4, site 62 (In3), an O that was chosen at random, apart from its cell's others", "that_O_in_the_perfect_film": {"its_metals_(and_how_many_O_each_has)": "In at 2.08 Å (5 O), In at 2.11 Å (5 O), In at 2.14 Å (6 O)", "Bader_charge_e": -1.25, "electron's_potential_energy_over_the_mean_at_O_eV": 0.24, "atoms_within_3.5_Å_xyz": "O 0.00 0.00 0.00; In 1.97 0.59 -0.29; In -1.48 0.95 -1.16; In -0.56 -2.03 -0.39; O -1.16 -0.92 -2.33; O 0.15 -2.24 1.68; O 1.58 0.52 -2.45; O -2.12 0.01 2.09; O -0.29 2.70 -1.40; O -2.66 -1.72 -0.16; In -0.50 -0.82 3.09; O 3.12 -0.65 0.97; O 1.13 0.43 3.19; O 1.30 -3.19 -0.53"}, "cell's_gap_eV": {"r²SCAN": 1.0, "HSE06": 1.93, "DD-PBE0": 2.51, "HISS": 2.87, "HSE06, relaxed": 1.99}, "calculated_static_permittivity_in_the_correction": 16.6, "charges": [{"charge": "+2", "starting_structures": "28, of which 1 went to another place or bonding", "film's_change": {"furthest_move": "O by 1.48 Å", "move_over_0.5_Å": "18 O and 3 In", "bonds_broken": "11 In–O", "bonds_made": "13 In–O"}, "atoms_within_3.5_Å_xyz": "O 0.54 1.75 -0.68; In 2.01 0.24 -0.56; In -1.45 1.15 -1.29; O -1.24 -0.87 -1.84; O 1.43 -1.85 -0.55; In -0.79 -2.31 -0.33; O -1.99 -0.05 1.57; O 0.03 -2.29 1.62; In -0.60 -0.83 2.94; O 1.53 0.19 -2.74; O 1.09 0.31 2.94", "formation_energy_eV": {"r²SCAN": 0.9, "HSE06": 0.87, "DD-PBE0": 1.4, "HISS": 1.75, "HSE06, relaxed": 0.89}, "of_which_the_images'_correction_in_r²SCAN_eV": 0.28}, {"charge": "+1", "starting_structures": "3, of which 3 gave electrons to the conduction band", "no_form": "r²SCAN found none here, and the hybrids weren't tried."}, {"charge": "0", "starting_structures": "60, of which 36 gave electrons to the conduction band and 8 went to another place or bonding", "trapped_electrons": {"of_the_highest_filled_level": "In with 3 O has 19% (and gains 0.69 e), In with 5 O has 14% (and gains 0.44 e)", "closest_of_those_metals": "In–In at 2.77 Å, against 4.42 in the perfect film"}, "film's_change": {"furthest_move": "In by 1.86 Å", "move_over_0.5_Å": "7 In and 16 O", "bonds_broken": "10 In–O", "bonds_made": "14 In–O"}, "atoms_within_3.5_Å_xyz": "In 0.20 -0.28 1.44; In -1.64 0.93 -0.92; In 2.06 0.79 -0.30; O -1.89 0.17 1.23; O -1.14 -1.00 -1.70; O 0.04 2.22 -1.18; O 0.55 -2.35 1.22; O 1.56 0.23 -2.44; In -1.16 -2.82 -0.51; O 1.11 0.20 3.23", "trapped_electrons'_Kohn–Sham_level_eV": {"r²SCAN": -0.4, "HSE06": -0.92, "DD-PBE0": -1.48, "HISS": -1.47, "HSE06, relaxed": -1.0}, "formation_energy_eV": {"r²SCAN": 3.76, "HSE06": 3.21, "DD-PBE0": 3.24, "HISS": 3.36, "HSE06, relaxed": 3.19}}], "level_(+2/0)_from_the_conduction_edge_eV": {"r²SCAN": 1.43, "HSE06": 1.17, "DD-PBE0": 0.92, "HISS": 0.81, "HSE06, relaxed": 1.15}, "stable_charge_at_the_conduction_edge,_before_any_hop": {"r²SCAN": "+2", "HSE06": "+2", "DD-PBE0": "+2", "HISS": "+2", "HSE06, relaxed": "+2"}, "those_methods_agree_on_it": true, "notes": ["At charge +2, the film doesn't go back once the defect is undone, but in r²SCAN stays 0.12 eV over where it began.", "At charge 0, the first starts gave no form, so further ones moved metals or an O by 1 to 3 Å, and how fast this one arises is unknown.", "At charge 0, a start in which the vacancy went to another site lay 0.8 eV lower in the search.", "At charge 0, the film doesn't go back once the defect is undone, but in r²SCAN stays 0.20 eV over where it began."], "note_on_the_runs": "A run of rough relaxations has up to four, with the time of all and the steps of the longest.", "run_times": ["rough r²SCAN relaxations of a search, in our DFT code, 50 runs (149 to 150 atoms): 67 to 2,097 s each on 4 vCPUs (AMD EPYC, Intel Xeon).", "relaxations with a learned potential, and not DFT, 2 runs (149 atoms): 6 to 8 s each on one shared H100.", "r²SCAN relaxation and single point, in our DFT code, 5 runs (149 to 150 atoms): 178 to 459 s each on 8 vCPUs (AMD EPYC, Intel Xeon).", "single points in HSE06, DD-PBE0, HISS, with the search for lower states, in our DFT code, 2 runs (149 atoms): 691 to 1,139 s each on 16 vCPUs (AMD EPYC, Intel Xeon).", "HSE06 relaxation and single point, in our DFT code, 2 runs (149 atoms): 326 to 493 s each on 16 vCPUs (AMD EPYC, Intel Xeon).", "the molecule O₂ in each method, in our DFT code (2 atoms): 202 s on 8 vCPUs (AMD EPYC).", "r²SCAN force constants by finite differences, in our DFT code (150 atoms): 168 s on 8 vCPUs (AMD EPYC).", "single points in HSE06, DD-PBE0, HISS, with the search for lower states, in our DFT code (150 atoms): 33 s on one H100.", "HSE06 relaxation and single point, in our DFT code (150 atoms): 20 s on one H100.", "single points in r²SCAN, HSE06, DD-PBE0, HISS, with the search for lower states, in our DFT code (150 atoms): 2,304 s on 32 vCPUs (AMD EPYC).", "single points in HSE06, with the search for lower states, in our DFT code (150 atoms): 655 s on 32 vCPUs (AMD EPYC)."]}